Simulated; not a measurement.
{"formula": "SrCl2", "space_group": "Fm-3m", "property": "relaxed structure and ground state", "method": {"name": "PBE0", "program": "dft", "in_general": "The crystal is relaxed with density functional theory in a plane-wave PAW code, using PBE0, a hybrid functional with a quarter of exact exchange, with spin. DFT starts from a learned potential's guess (PET-MAD or PET-OMat) where that lies near the starting structure, and from the starting structure too where the guess goes far. A few collinear magnetic orders are tried wherever a moment survives, and the relaxation keeps the starting symmetry unless such an order lowers it. All this is at 0 K, for perfectly ordered crystals, without zero-point energy, spin–orbit coupling, a Hubbard U or long-range dispersion forces. Here r²SCAN relaxes each crystal first and searches its magnetic orders. PBE0 then relaxes it again on a coarser k-mesh, and its energy is corrected to the usual mesh by the change that r²SCAN shows between the two. In HSE06, where we tested it, that leaves an error of about 2 meV per atom in an insulator, and up to 20 in a metal. Where both functionals give a crystal no moments and a gap of over 0.15 eV, and r²SCAN shows that the coarser mesh displaces its structure, that is corrected in the same way."}, "values": {"volume_Å3_per_atom": 28.62, "density_g_per_cm3": 3.07, "formation_energy_eV_per_atom": -2.696, "band_gap_eV": 7.3, "least_direct_gap_eV": 7.58, "magnetic_order": "none"}, "structure": {"cell": {"a": 7.003}, "sites": [["Sr", "4a", 0, 0, 0], ["Cl", "8c", 0.25, 0.25, 0.25]], "relaxed_in": "PBE0", "starting_structure": "a measured one from the Crystallography Open Database", "before_relaxation": {"space_group": "Fm-3m", "cell": {"a": 6.971}, "sites": [["Sr", "4a", 0, 0, 0], ["Cl", "8c", 0.25, 0.25, 0.25]]}}, "measured": ["Measured at an unlisted temperature: a = 6.971 Å (Brauer and Müller, Zeitschrift für anorganische und allgemeine Chemie 295, 218, 1958; COD 1541509). The relaxed volume is 1.4% larger."], "notes_on_the_results": {"notes": ["Relaxed SrCl₂: space group Fm-3m, 3 atoms in the primitive cell, 28.62 Å³ per atom, 3.07 g/cm³", "Neighbours: Sr has 8 Cl at 3.03 Å [SrCl₈ cube]. Cl has 4 Sr at 3.03 Å.", "Formation energy: −2.696 eV per atom, from fcc Sr (space group Fm-3m) and Cl₂ molecules.", "Magnetism: no moments.", "r²SCAN had relaxed the crystal to 28.52 Å³ per atom.", "Band gap (PBE0): 7.30 eV, indirect, from X to Γ. The least direct gap is 7.58 eV, at X. On this structure r²SCAN's gap is 5.93 eV, and its least direct gap is 6.00 eV."]}, "run_times": {"this_calculation": ["r²SCAN single point, 4 runs (3 atoms): from 1 s to 4 s (both of those: 432 k-points) on 4 vCPUs, summing to 9 s.", "r²SCAN relaxation (3 atoms, 5×5×5 k-mesh, 3 steps): 6 s on 4 vCPUs (Intel Xeon).", "PBE0 relaxation (3 atoms, 4×4×4 k-mesh, 3 steps): 8 s on 16 vCPUs (Intel Xeon).", "r²SCAN single point with band energies, 2 runs (3 atoms, 5×5×5 k-mesh): 1 s (bands at 47 k-points) and 3 s (bands at 18 k-points) on 4 vCPUs.", "PBE0 single point (3 atoms, 4×4×4 k-mesh): 3 s on 16 vCPUs (Intel Xeon).", "Together these used 4.2 vCPU-minutes."]}}